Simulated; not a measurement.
{"formula": "Nd2PdGa12", "space_group": "P4/nbm", "property": "relaxed structure and formation energy", "method": {"name": "r²SCAN", "program": "our DFT code", "known_error": "On compounds of trivalent lanthanides with 4f in the core in our tests, it missed measured volumes by 1.5% and five formation enthalpies by 0.1 eV per atom on average. Its competing phases and elements may have used any of our builds. Put on one zero, their energies agreed within 0.13 meV per atom in nine of ten, but about one magnetic run in fifty ended in another state."}, "notes": ["A learned potential took the relaxation's first steps, and DFT finished it. No distortion of lower symmetry was looked for, except any that an order of spins or orbitals brings, so the crystal may be unstable against one.", "The hull is built from a list of measured and predicted phases of these elements, in the same method. Most of those were relaxed by a learned potential and then loosely by DFT, which in a few left the potential's cell as it was.", "The states at the Fermi level are averaged over about 0.1 eV.", "A label such as Ga1 counts that element's sites, in the structure's order.", "The formation energy is relative to double hcp Nd, fcc Pd (ferromagnetic in r²SCAN, unlike the real metal; the moments lower that metal by about 10 meV per Pd atom) and α-Ga.", "Our list of phases has no other structure of this formula, so none was compared.", "Nd is calculated as trivalent, with its 4f electrons held in the core, so their moment and levels are left out. Its PAW file is pslibrary's, regenerated with an added f projector that was set by agreement with VASP.", "Holding 4f in the core leaves false steps in formation energy from one lanthanide to the next. The energy above the hull mostly cancels these steps. A frozen 4f shell overstates the lanthanides' contraction."], "values": {"formation_energy_eV_per_atom": -0.471, "energy_above_hull_meV_per_atom": 0, "band_gap_eV": 0.0, "states_at_fermi_level_per_eV_per_atom": 0.24, "unenhanced_sommerfeld_coefficient_mJ_per_K2_per_mol_of_atoms": 0.57, "density_g_per_cm3": 7.17, "volume_Å3_per_atom": 19.02, "magnetic_order_without_4f_moments": "none", "dimensions_of_bonding": 3, "is_polar": false, "nearest_neighbours_Å": {"Ga–Ga": 2.45, "Pd–Ga": 2.55, "Nd–Ga": 3.18}, "neighbours": {"Nd": "14 Ga at 3.18 to 3.41 Å", "Pd": "8 Ga at 2.55 Å [cube]", "Ga1": "5 Ga (1 at 2.45 and 4 at 2.62 Å) and 4 Nd at 3.18 Å", "Ga2": "5 Ga (1 at 2.45 and 4 at 2.61 Å) and 4 Nd at 3.41 Å", "Ga3": "2 Pd at 2.55 Å, 7 Ga (2 at 2.62, 1 at 2.72 and 4 at 3.05 Å) and 2 Nd at 3.24 Å", "Ga4": "10 Ga (3 at 2.53 to 2.61 and 7 at 2.95 to 3.20 Å) and 1 Nd at 3.20 Å"}, "shortest_distances_of_other_pairs_Å": {"Nd–Pd": 3.78}, "lowest_mixture_of_other_formulas": [{"formula": "NdPdGa6", "space_group": "P4/mmm", "share_of_atoms": 0.533, "formation_energy_eV_per_atom": -0.532, "structure_is_by_analogy": true}, {"formula": "NdGa6", "space_group": "P4/nbm", "share_of_atoms": 0.467, "formation_energy_eV_per_atom": -0.386, "structure_is_from": "the Materials Project"}], "energy_above_that_mixture_meV_per_atom": -7}, "structure": {"origin_choice": 2, "cell": {"a": 6.094, "c": 15.365}, "sites": [["Nd", "4h", 0.75, 0.25, 0.246], ["Pd", "2c", 0.75, 0.25, 0], ["Ga", "4g", 0.25, 0.25, 0.1859], ["Ga", "4g", 0.25, 0.25, 0.3452], ["Ga", "8m", 0.0003, 0.9997, 0.0886], ["Ga", "8m", 0.0791, 0.9209, 0.5695]], "relaxed_in": "r²SCAN", "before_relaxation": {"source": "a calculated one from the Materials Project", "space_group": "P4/nbm", "origin_choice": 2, "cell": {"a": 6.117, "c": 15.685}, "sites": [["Nd", "4h", 0.75, 0.25, 0.2482], ["Pd", "2c", 0.75, 0.25, 0], ["Ga", "4g", 0.25, 0.25, 0.1857], ["Ga", "4g", 0.25, 0.25, 0.3422], ["Ga", "8m", 0.0005, 0.9995, 0.0881], ["Ga", "8m", 0.0748, 0.9252, 0.5712]]}}, "measured": ["The measured magnetic order is antiferromagnetic, by magnetic measurements, on a single crystal, at low temperature (Kangas et al., Journal of Alloys and Compounds, 2012). The calculation holds the 4f electrons of Nd in the core, and so leaves out their moments.", "The measured Néel temperature is 7.5 K, by magnetic measurements, on a single crystal (Kangas et al., Journal of Alloys and Compounds, 2012). The calculation holds the 4f electrons of Nd in the core, and so leaves out their moments.", "A real order can be non-collinear, or repeat over a longer distance than any of the few arrangements that are calculated."], "notes_on_the_results": {"notes": ["The relaxed crystal is itself among the listed phases, one from the Materials Project, and the Materials Project or the COD lists a sample in its space group.", "No moments survive from a start with parallel spins."]}, "run_times": {"relaxation_and_ground_state": ["The learned potential PET-OMat, first guess at the structure, which DFT may not use (30 atoms): 13 s on 4 vCPUs (AMD EPYC).", "Our DFT code, r²SCAN single point, 4 runs (30 atoms): from 23 s (64 k-points, light settings) to 90 s (64 k-points, spin-polarised, light settings) on 4 vCPUs, summing to 3.6 min.", "Our DFT code, r²SCAN relaxation (30 atoms, 72 k-points, 6 steps): 48 s on 4 vCPUs (AMD EPYC 9R45).", "Our DFT code, r²SCAN single point with band energies (30 atoms, 100 k-points, bands at 63 k-points): 2.8 min on 4 vCPUs (Intel Xeon Platinum 8375C).", "Together these used 30 vCPU-minutes."]}}